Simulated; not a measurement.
{"formula": "NaTl3Cl6", "space_group": "P2_1/c", "property": "orbital make-up of the electronic states", "method": {"name": "r²SCAN+rVV10, with Löwdin's projections of the states", "program": "our DFT code", "known_error": "In our tests on 61 crystals, our DFT code and VASP agreed within 0.05 eV on a centre and 1 point on a share nine times in ten, but another choice of orbitals often changes a share by 10 to 60% of itself, and typically moves a centre by 0.1 eV, or by 0.3 for an early metal's d and 0.7 for a metal's p."}, "notes": ["Our DFT code projects the states on free atoms' orbitals, made orthogonal by Löwdin's method, and our own script averages over energy, so counts and shares are approximate.", "A shell's centre is the mean energy of the middle 80% of its filled states, over all its element's atoms, and its marks are the means around their 10% and 90% points. Its count includes its share of the bonds, so a formally empty shell has one too.", "Energies are from the valence-band top, and states are counted down to −17 eV. A shell may have gaps between its marks, so its centre is a mean and needn't be a level. Weight in a distant band can pull a mark far out, and the centre too.", "The shares of the highest filled and the lowest empty state are means over any states that are degenerate with them. Those within 0.3 eV can differ, since a flatter band nearby can outweigh that state.", "The rest of the states lies in shells that aren't named, such as most elements' outer s, or in no orbital, as between the atoms. Most metals' empty p shells aren't projected on, so their neighbours' counts and shares take in part of that weight.", "These states are calculated without spin–orbit coupling, which would split Tl 6p.", "The remaining notes are on the crystal's structure and ground state.", "The gap of a halide in r²SCAN+rVV10 is typically 25 to 35% too narrow, by our tests."], "structure": {"cell": {"a": 7.05, "b": 7.496, "c": 12.489, "beta": 123.75}, "sites": [["Na", "2a", 0, 0, 0], ["Tl", "2d", 0.5, 0, 0.5], ["Tl", "4e", 0.2254, 0.0747, 0.7502], ["Cl", "4e", 0.1567, 0.1859, 0.4615], ["Cl", "4e", 0.279, 0.7042, 0.4622], ["Cl", "4e", 0.3387, 0.0092, 0.2556]], "relaxed_in": "r²SCAN+rVV10", "starting_structure": "a calculated one from the Alexandria database"}, "values": {"filled_shells": {"Tl 6s": {"electrons_per_atom": 1.6, "centre_eV": -3.21, "lower_mark_eV": -6.2, "upper_mark_eV": -0.2}, "Tl 6p": {"electrons_per_atom": 0.9, "centre_eV": null, "lower_mark_eV": null, "upper_mark_eV": -1.5}, "Cl 3p": {"electrons_per_atom": 5.5, "centre_eV": -1.63, "lower_mark_eV": -3.5, "upper_mark_eV": -0.7}}, "shares_within_0.3_eV_of_the_valence_band_top_percent": {"Cl 3p": 66, "Tl 6s": 32, "Tl 6p": 1, "the rest": 1}, "shares_within_0.3_eV_of_the_conduction_band_bottom_percent": {"Tl 6s": 45, "Cl 3p": 44, "Tl 6p": 1, "the rest": 10}, "shares_of_the_highest_filled_state_percent": {"Cl 3p": 67, "Tl 6s": 32, "the rest": 1}, "shares_of_the_lowest_empty_state_percent": {"Tl 6s": 44, "Cl 3p": 41, "Tl 6p": 1, "the rest": 14}}, "ground_state": {"method": "r²SCAN+rVV10", "program": "our DFT code", "energy_above_hull_meV_per_atom": 1, "magnetic_order": "none"}, "notes_on_the_results": {"notes": ["Part of Tl 6p lies far down, among the s bands, which pull its lower mark down to −14.1 eV, and can pull its centre too, which comes out at −5.65 eV, so neither is given as a value."]}, "run_times": {"this_property": ["Our DFT code, r²SCAN+rVV10 single point with density of states (20 atoms, 48 k-points, 384-point k-mesh for the density of states): 47 s on 16 vCPUs (AMD EPYC)."]}}